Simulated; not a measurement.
{"formula": "Y3IrAl3Sn2", "space_group": "P-62m", "property": "Bader charges", "method": {"name": "r²SCAN, with Bader's analysis of the density", "program": "our DFT code", "known_error": "In our tests on over 100 crystals, our DFT code's and VASP's mean charges of an element differed by 0.01 e in the median, and by about 0.3 e at most, in perchlorates, where our DFT code's match a calculation with all the electrons."}, "notes": ["A Bader charge is not an oxidation state: in a salt it's usually smaller, and in an alloy it also counts how the atoms share the space.", "Our own script averages the atoms' charges, and gives any maximum of the density on a bond between two like atoms of a non-metal or metalloid to those atoms.", "Electrons between the atoms, as in an electride, count as an atom's unless the density has a maximum there.", "The values leave out spin–orbit coupling."], "values": {"mean_charges_e": {"Y": 1.59, "Ir": -4.13, "Al": 1.16, "Sn": -2.07}, "mean_basin_volumes_Å3": {"Y": 16.3, "Ir": 38.3, "Al": 12.3, "Sn": 36.0}}, "structure": {"cell": {"a": 7.243, "c": 4.321}, "sites": [["Y", "3f", 0.3962, 0, 0], ["Ir", "1a", 0, 0, 0], ["Al", "3g", 0.7823, 0, 0.5], ["Sn", "2d", "1/3", "2/3", 0.5]], "relaxed_in": "r²SCAN", "starting_structure": "a calculated one from the Open Quantum Materials Database"}, "ground_state": {"method": "r²SCAN", "program": "our DFT code", "energy_above_hull_meV_per_atom": 50, "magnetic_order": "none"}, "run_times": {"this_property": ["Our DFT code, r²SCAN single point with Bader charges (9 atoms, 588 k-points): 44 s on 4 vCPUs (AMD EPYC)."]}}